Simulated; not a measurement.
{"formula": "BaCo2Sn4O11", "space_group": "C2/c", "property": "band gap and magnetic moments under pressure", "method": {"name": "r²SCAN+U (U = 2.3 eV on Co), from cells of slightly less and more volume with the shape and atoms relaxed, at 0 K", "program": "dft", "known_error": "In our tests of r²SCAN on nine mostly stiff crystals without moments, the gap's dE/d ln V was on average 1.0 eV from the measured one and its dE/dP 7 meV per GPa, though a soft crystal's error per GPa can be many times that, and those tests say nothing of a magnet's slopes."}, "notes": ["The slopes leave out spin–orbit coupling, which can change them.", "The remaining notes are on the crystal's structure and ground state.", "In our tests on oxides, the gap in r²SCAN with a U missed measured ones by 0.5 eV on average, and was about as often too wide as too narrow.", "r²SCAN+U can choose the wrong magnetic order, or give one to a crystal that really has none."], "caution": "Some of these results are doubtful; see the notes after them.", "structure": {"cell": {"a": 6.079, "b": 10.611, "c": 14.092, "beta": 89.94}, "sites": [["Ba", "4e", 0, 0.1681, 0.25], ["Co", "4c", 0.25, 0.25, 0], ["Co", "4e", 0, 0.8317, 0.25], ["Sn", "4a", 0, 0, 0], ["Sn", "4d", 0.25, 0.25, 0.5], ["Sn", "8f", 0.0079, 0.4971, 0.3538], ["O", "4e", 0, 0.6449, 0.25], ["O", "8f", 0.0042, 0.3262, 0.4188], ["O", "8f", 0.0083, 0.1636, 0.5773], ["O", "8f", 0.2209, 0.425, 0.2472], ["O", "8f", 0.2369, 0.0849, 0.0815], ["O", "8f", 0.2425, 0.0862, 0.4173]], "relaxed_in": "r²SCAN+U (U = 2.3 eV on Co)", "starting_structure": "a calculated one from the Materials Project"}, "values": {"gap_slope_with_pressure_meV_per_GPa": null, "gap_slope_with_log_volume_eV": null, "least_direct_gap_slope_with_log_volume_eV": null, "log_moment_slope_with_log_volume": null, "hydrostatic_bulk_modulus_GPa": null}, "ground_state": {"method": "r²SCAN+U", "program": "dft", "energy_above_hull_meV_per_atom": 0, "band_gap_eV": 1.68, "band_gap_with_spin_orbit_eV": 1.68, "magnetic_order": "antiferromagnetic"}, "notes_on_the_results": {"notes": ["Those differ slightly, which adds to the error of any difference between the runs, and can by itself fail a check.", "The atoms move on by up to 0.23 Å once they are relaxed more tightly, even with no strain, so the numbers that follow may be far off, and don't count as results. With 2% less and more volume (steps of 0.02 in ln V), and the shape and atoms relaxed, in the same magnetic order, the pressure changes by +3.05 and −2.76 GPa, which is a bulk modulus of 145 GPa. Each 1% of volume changes a by 0.23%, b by 0.26% and c by 0.51%, and the angles too. The r²SCAN+U gap changes by +89 meV when squeezed and by −211 meV when stretched. Those make no single slope. The squeezed side alone gives a dE/d ln V of −4.43 eV and the stretched side −10.54, and neither counts as a result. The least direct gap changes by +56 meV when squeezed and by −244 meV when stretched. Those make no single slope. The squeezed side alone gives a dE/d ln V of −2.78 eV and the stretched side −12.19, and neither counts as a result. The integral of the spin density's size, which is 0.33 μB per atom, changes by −0.02% when squeezed and by +0.01% when stretched, so d ln m/d ln V is 0.01.", "Its elastic constants didn't settle whether the structure is mechanically stable, and these results are for it with its symmetry kept."]}, "run_times": {"this_property": ["r²SCAN+U relaxation in a fixed cell, with its SCF unconverged, 2 runs (72 atoms, 54 k-points, spin-polarised): 36 min and 2.2 h (1 step) on 16 vCPUs (AMD EPYC).", "r²SCAN+U relaxation in a fixed cell, 2 runs (72 atoms, 54 k-points, spin-polarised, 12 steps): 4.9 to 5.4 h each on 32 vCPUs (Intel Xeon).", "r²SCAN+U relaxation in a fixed cell, 2 runs (72 atoms, 54 k-points, spin-polarised): 3.3 h (12 steps) and 4.1 h (9 steps) on 16 vCPUs.", "r²SCAN+U relaxation in a fixed cell, 5 runs (72 atoms, 54 k-points, spin-polarised): from 8.7 min (6 steps) to 28 min (12 steps) on 16 vCPUs, summing to 98 min.", "r²SCAN+U single point with band energies, 3 runs (72 atoms, 54 k-points, bands at 46 k-points, spin-polarised): 3.6 to 8.0 min each on 16 vCPUs (Intel Xeon), summing to 19 min.", "Together these used 523 vCPU-hours."]}}